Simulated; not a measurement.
{"formula": "SrCaV2O6", "space_group": "Pmc2_1", "property": "altermagnetism and spin splitting", "method": {"name": "r²SCAN+U (U = 1 eV on V)", "program": "dft", "known_error": "Its classing of a given order agreed with a second analysis for all 137 antiferromagnets in our tests, and r²SCAN overstated the largest splitting by 40% in the one metal that we set against photoemission (Yang et al., arXiv:2405.12575)."}, "notes": ["These values belong to the calculated collinear order, which may well not be the real one, and another order would have others.", "A mean splitting is over a k-mesh with points where symmetry allows no splitting, which in our tests made it typically 5% too low, and can hide most of a small one.", "The remaining notes are on the crystal's structure and ground state.", "r²SCAN+U can choose the wrong magnetic order, or give one to a crystal that really has none.", "A U can give moments to a compound with one d electron that really has none, as it does the metal SrVO₃, and VO₂, whose ions really pair."], "values": {"is_altermagnet": true, "largest_spin_moment_within_a_sphere_μB": 0.75, "wave_type": "d", "mean_splitting_in_the_top_1_eV_of_filled_states_eV": 0.005, "mean_splitting_in_the_bottom_1_eV_of_empty_states_eV": 0.006, "largest_splitting_in_those_filled_states_eV": 0.044, "is_clearly_below_other_sorts_of_order": null, "best_other_order_less_best_altermagnet_meV_per_magnetic_atom": 8.8}, "structure": {"cell": {"a": 7.793, "b": 5.37, "c": 5.335}, "sites": [["Sr", "2a", 0, 0.2481, 0], ["Ca", "2b", 0.5, 0.2476, 0.034], ["V", "4c", 0.2547, 0.2485, 0.5128], ["O", "2a", 0, 0.2844, 0.5135], ["O", "2b", 0.5, 0.1979, 0.5042], ["O", "4c", 0.2359, 0.0359, 0.2421], ["O", "4c", 0.2786, 0.4639, 0.7803]], "relaxed_in": "r²SCAN+U (U = 1 eV on V)", "starting_structure": "a calculated one from the Alexandria database"}, "ground_state": {"method": "r²SCAN+U", "program": "dft", "energy_above_hull_meV_per_atom": 30, "magnetic_order": "antiferromagnetic"}, "notes_on_the_results": {"notes": ["In the calculated order, spins are parallel out to 3.80 Å, and opposed in all of the V–V pairs at 3.82 Å and in all at 3.97 Å. The real crystal's pattern can be another.", "It is an altermagnet, of d-wave type. No translation or inversion takes one spin's atoms to the other's, but a twofold screw rotation does. So the two spins' bands are split, with a sign that changes across two surfaces through Γ. Of the orders that were searched, the best that isn't an altermagnet lies 8.8 meV per V higher. That compares the best order of each sort on the structure and k-points of the search's rougher runs, and so leaves out what each gains by relaxing. An order that alternates from cell to cell is no altermagnet. For each of the 7 distinct ways to double the cell, the one that is most like this order was also run, with no atom moved from this order's own relaxed structure. The lowest of those, which alternates across the (100) planes, lies 19 meV per V higher. The energy that is given for the best other order counts the lowest of the doubled cells too.", "The splittings leave out spin–orbit coupling, and are between each band and the same band of the other spin at its k-point. The largest splitting found in the top 1 eV of the filled states is 0.044 eV, between −0.07 and −0.03 eV from the valence top, at a point near k = (0.2, 0, 0.43). Bands are paired in order of energy, which understates a splitting where they cross. Here k is in the reciprocal axes of the conventional cell."]}, "run_times": {"this_property": ["r²SCAN+U single point, 8 runs (spin-polarised): from 31 s (20 atoms, 128 k-points) to 65 s (40 atoms, 64 k-points) on 16 vCPUs (AMD EPYC), summing to 6.5 min."]}}